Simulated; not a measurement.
{"formula": "Cu2ScCrO4", "space_group": "P-3m1", "property": "electric field gradients and quadrupole couplings", "method": {"name": "r²SCAN+U (U = 1 eV on Cr)", "program": "dft", "known_error": "In our tests on 74 crystals, none a known magnet or with a U, 83 quadrupole couplings lay typically 10% from the measured ones, but small ones can be far off, and in four salts with nearly degenerate d orbitals Fe's Mössbauer splittings were mostly 1.6 to 3 times too large."}, "notes": ["The gradients are for atoms at rest. Vzz is the tensor's principal value of largest size. A coupling is the size of eQVzz/h, for the isotope's tabulated quadrupole moment Q (Stone, IAEA, INDC(NDS)-0833, 2021). A site's number counts its element's sites in the structure's order.", "The gradients are those of the magnetic state, whose order, uneven filling of the orbitals or slight distortion can give a site a gradient or an asymmetry that the structure's symmetry forbids. Where it makes a site's atoms differ, the largest is given. An NQR line leaves out the hyperfine field of that order, which would split it.", "The remaining notes are on the crystal's structure and ground state.", "r²SCAN binds monovalent Cu in oxides too weakly against divalent Cu and the metal, by about 0.1 eV for each Cu atom in our test against measurement. So it makes Cu₂O unstable against CuO and Cu, though the real one is stable.", "In our tests on oxides, the gap in r²SCAN with a U missed measured ones by 0.5 eV on average, and was about as often too wide as too narrow.", "r²SCAN+U can choose the wrong magnetic order, or give one to a crystal that really has none."], "caution": "The crystal's structure or ground state is in some doubt; see the notes after the results.", "values": {"sites": {"Cu": {"Vzz_1e21_V_per_m2": -8.32, "asymmetry": 0.0, "Vzz_axis": "along c (towards a neighbouring O)", "isotope": "63Cu", "quadrupole_coupling_size_MHz": 44.3, "highest_NQR_line_MHz": 22.1}, "Sc": {"Vzz_1e21_V_per_m2": 2.48, "asymmetry": 0.0, "isotope": "45Sc", "quadrupole_coupling_size_MHz": 13.2, "highest_NQR_line_MHz": 2.83}, "Cr": {"Vzz_1e21_V_per_m2": 2.36, "asymmetry": 0.0, "isotope": "53Cr", "quadrupole_coupling_size_MHz": 8.58, "highest_NQR_line_MHz": 4.29}, "O1": {"Vzz_1e21_V_per_m2": 4.58, "asymmetry": 0.0, "isotope": "17O", "quadrupole_coupling_size_MHz": 2.84, "highest_NQR_line_MHz": 0.851}, "O2": {"Vzz_1e21_V_per_m2": 1.66, "asymmetry": 0.0, "isotope": "17O", "quadrupole_coupling_size_MHz": 1.03, "highest_NQR_line_MHz": 0.308}}}, "structure": {"cell": {"a": 3.106, "c": 11.336}, "sites": [["Cu", "2d", "1/3", "2/3", 0.255], ["Sc", "1a", 0, 0, 0], ["Cr", "1b", 0, 0, 0.5], ["O", "2d", "1/3", "2/3", 0.0938], ["O", "2d", "1/3", "2/3", 0.4162]], "relaxed_in": "r²SCAN+U (U = 1 eV on Cr)", "starting_structure": "a calculated one from the Open Quantum Materials Database"}, "ground_state": {"method": "r²SCAN+U", "program": "dft", "energy_above_hull_meV_per_atom": 32, "magnetic_order": "ferromagnetic", "kind_of_order_is_decided_in_this_method": false}, "notes_on_the_results": {"notes": ["By Löwdin's projections, Cu's d orbitals hold 9.65 electrons, and dxy + dx²−y² − (dxz + dyz)/2 − dz² is +0.31, with z along the axis of Vzz. These counts move charge from anions to cations, so they compare only between sites with like neighbours, and to about 0.03 electron. A positive imbalance makes Vzz more positive, but uneven p orbitals, which aren't counted, often outweigh it.", "The remaining notes are on the crystal's structure and ground state.", "The magnetic order is undecided, since the lowest states are too close to rank with confidence.", "The gap depends on the order: in r²SCAN+U and on the same k-points, another state, with opposed spins and no net moment, has a gap that is 0.06 eV wider."]}, "run_times": {"this_property": ["r²SCAN+U single point with electric field gradients (8 atoms, 576 k-points, spin-polarised): 26 s on 4 vCPUs (AMD EPYC).", "r²SCAN+U single point (8 atoms, 576 k-points, spin-polarised): 30 s on 4 vCPUs (AMD EPYC).", "Together these used 3.7 vCPU-minutes."]}}